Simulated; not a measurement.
{"material": "amorphous La₇₃Hf₂₇ oxynitride with 6% N", "nominal_atomic_percent": {"Hf": 10.44, "La": 28.21, "N": 3.68, "O": 57.67}, "how_its_cells_were_made": "The learned potential PET-MAD-S 1.6 cooled 6 melts of about 99 atoms (starting temperature 4200 to 4500 K) at 93 to 290 K/ps, with its pressure corrected to DFT's, to 45% of their starting temperature, and then to 300 K in a few ps. VASP, in r²SCAN+rVV10 without spin, then relaxed each glass's atoms and volume at 0 K. Springs kept the hot anions from pairing. So fast a quench leaves more disorder than a real glass has, and the composition may really crystallise or unmix.", "cell": "Number 2 of 6. One cell's values scatter about the glass's.", "atoms_in_the_cell": {"Hf": 10, "La": 29, "N": 3, "O": 59}, "structure": {"method": "A learned potential's quench, last relaxed in r²SCAN+rVV10 by our DFT code.", "cubic_cell_side_angstrom": 11.687, "positions_angstrom": {"Hf": [[4.55, 0.93, 2.98], [0.56, 9.71, 10.25], [4.91, 2.37, 5.96], [6.4, 11.19, 5.29], [9.51, 10.95, 4.5], [4.66, 6.38, 2.08], [0.86, 3.45, 10.78], [2.03, 3.64, 5.8], [5.93, 3.87, 0.37], [10.73, 4.05, 8.16]], "La": [[9.55, 0.76, 7.64], [0.12, 0.73, 1.22], [2.53, 3.51, 2.45], [3.59, 0.99, 11.44], [7.32, 3.27, 3.49], [10.41, 6.0, 5.48], [3.86, 9.83, 7.46], [7.86, 8.31, 7.13], [0.09, 9.6, 6.86], [10.63, 8.76, 1.61], [8.07, 0.39, 1.46], [10.68, 2.49, 4.61], [9.41, 6.54, 10.35], [5.9, 6.94, 10.24], [2.33, 6.62, 11.3], [8.89, 2.96, 10.88], [3.98, 4.0, 9.0], [8.1, 6.67, 2.91], [2.78, 9.61, 1.53], [1.68, 1.08, 8.19], [6.12, 9.47, 2.24], [11.01, 4.86, 1.96], [8.85, 10.21, 10.28], [7.53, 4.52, 7.34], [1.61, 0.13, 4.43], [6.18, 0.9, 8.97], [5.08, 6.42, 5.57], [1.79, 7.23, 4.12], [1.97, 6.61, 7.78]], "N": [[3.34, 2.25, 4.48], [7.12, 4.91, 10.69], [1.59, 8.87, 8.79]], "O": [[6.05, 1.45, 4.33], [10.0, 11.04, 0.49], [6.06, 9.45, 6.3], [1.82, 2.31, 0.56], [7.8, 8.18, 9.58], [5.52, 11.63, 1.39], [3.84, 6.54, 9.42], [0.42, 7.47, 6.13], [7.93, 0.74, 10.74], [8.1, 6.6, 5.34], [2.77, 0.25, 2.23], [6.09, 4.01, 5.39], [6.3, 6.48, 7.7], [11.57, 2.39, 9.08], [1.7, 4.96, 9.69], [4.31, 5.19, 0.39], [2.48, 2.43, 9.85], [7.48, 2.71, 1.16], [5.23, 0.46, 6.67], [9.64, 6.34, 1.0], [3.33, 7.86, 6.16], [0.83, 2.08, 6.17], [3.35, 5.02, 6.58], [4.68, 2.6, 1.79], [8.87, 2.87, 8.57], [1.8, 9.48, 3.5], [10.71, 4.6, 10.17], [2.08, 10.95, 6.58], [5.83, 2.92, 7.8], [4.2, 11.47, 9.33], [6.41, 5.11, 2.13], [2.78, 7.26, 1.94], [4.84, 10.79, 3.96], [7.63, 10.58, 3.7], [10.54, 8.58, 10.64], [0.62, 1.93, 3.13], [4.96, 8.02, 0.69], [9.74, 3.7, 6.35], [3.24, 2.54, 7.22], [1.2, 4.88, 0.65], [10.88, 2.76, 0.42], [9.34, 4.49, 3.58], [8.22, 8.75, 1.62], [11.01, 10.81, 8.9], [8.21, 0.4, 5.79], [9.16, 1.29, 3.28], [0.57, 4.7, 7.02], [11.09, 6.99, 3.3], [0.94, 4.52, 4.23], [7.94, 10.95, 8.3], [5.21, 2.57, 10.63], [10.95, 0.1, 5.7], [5.8, 7.46, 3.39], [1.09, 8.65, 0.31], [1.56, 11.22, 11.21], [10.88, 10.63, 3.09], [9.65, 5.88, 7.98], [9.6, 9.36, 5.77], [3.73, 5.54, 3.65]]}}, "density": {"method": "The volume that VASP's r²SCAN+rVV10 gave after the learned potential's quench.", "known_error": "It was 4% from the measured density (root mean square) in 45 oxide glasses and dense films.", "g_per_cm3": 7.07}, "thermal_conductivity": {"method": "Calculated by the harmonic theory of Allen and Feldman, in r²SCAN+rVV10 without spin, by our plane-wave PAW DFT code. That relaxed the cell's atoms again at its volume, to 0.003 eV/Å, and found its force constants by perturbation theory, at 500 eV and Γ. They were interpolated to 4×4×4 wavevectors, with the long-ranged forces of the Born charges. A mode's diffusivity sums its couplings to the others by the heat flux, and we gave that sum's delta function a Gaussian's standard deviation of 0.84 meV, which is four spacings of the lower half of the modes. The modes have Bose–Einstein statistics, and the structure is frozen at every temperature. Anharmonicity, the long free paths of sound waves, any electrons' heat and a film's interfaces are left out.", "known_error": "It usually reads low, and it failed its check on films. For about 55 bulk oxide glasses at room temperature, it gave a median 0.8 of the measured value, and 0.65 to 1.1 for eight in ten. About a quarter of those were measured as diffusivities, which we multiplied by our own heat capacities. For 19 oxide and nitride films the median was 0.8 too, but that range was 0.5 to 1.6, and it predicted the changes between one laboratory's films no better than assuming none. In–Zn and In–Ga–Zn oxides read 0.45 to 0.75, and no oxide of Hf or Zr could be checked. Other temperatures are nearly unchecked, and the cold values can be much lower still, as Si₃N₄'s was at 100 K.", "cautions": ["Some of these results are doubtful; see the notes after them."], "at_300_k_w_per_m_k": 0.758, "along_x_y_and_z_at_300_k_w_per_m_k": [0.745, 0.723, 0.806], "by_temperature_w_per_m_k": {"100 K": 0.438, "150 K": 0.573, "200 K": 0.662, "250 K": 0.72, "300 K": 0.758, "400 K": 0.803, "500 K": 0.826, "600 K": 0.84}, "notes_on_the_results": {"cautions": ["In this cell, some interpolated modes away from Γ are imaginary, and are left out."]}}, "dielectric_response": {"method": "Perturbation theory in r²SCAN+rVV10 by our DFT code, on a shifted 2×2×2 mesh, with the ions' part from the harmonic modes at Γ. One soft mode can dominate that part in a cell.", "known_error": "These weren't themselves checked against measurements. In 356 oxide cells both constants were a median 2% above those of a method in VASP, whose static constant erred by about 25% against measured oxides. That one was 1.6 to 1.8 times too high for five of nine films with much La or Zr, and only 0.4 to 0.6 of the four highest measured constants, those of Nb₂O₅, SrTa₂O₆, LaLuO₃ and a bismuth borate.", "electronic_dielectric_constant": 4.49, "static_dielectric_constant": 28.7, "mean_born_charges_e": {"Hf": 4.65, "La": 4.12, "N": -3.12, "O": -2.65}}, "notes_on_the_results": {"remarks": ["1 of the 6 melts showed Bragg peaks at first, and ended amorphous only when cooled again, faster."]}, "run_times": ["r²SCAN+rVV10 relaxation, perturbation theory with a field and Allen–Feldman sums in our DFT code (101 atoms): 1,041 s on 16 vCPUs (AMD EPYC)."]}